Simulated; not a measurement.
{"formula": "Ba4Zn6F19", "space_group": "I23", "property": "plasma frequency and Fermi velocity", "method": {"name": "r²SCAN", "program": "The DFT code and BoltzTraP2 26.3.1", "known_error": "In our tests on 28 metals, its plasma frequencies missed the measured ones by 13% in the median and were mostly too high, most of all in the magnets Fe and FeSn, at 1.7 and 2.6 times the measured."}, "notes": ["BoltzTraP2 interpolated the bands from 35 irreducible k-points. The sums over the Fermi surface are at 300 K, without spin–orbit coupling. The plasma frequency is Drude's, unscreened. All electrons are taken to have one mean free path λ, which isn't calculated. Correlations that make electrons heavier are left out."], "caution": "The crystal's structure or ground state is in some doubt; see the notes after the results.", "values": {"plasma_frequency_eV": 1.98, "rms_fermi_velocity_1e5_m_per_s": 5.71, "resistivity_times_mean_free_path_1e-16_ohm_m2": 71.9}, "structure": {"cell": {"a": 9.47}, "sites": [["Ba", "8c", 0.1659, 0.1659, 0.1659], ["Zn", "12e", 0.1609, 0.5, 0], ["F", "2a", 0, 0, 0], ["F", "12d", 0.3494, 0, 0], ["F", "24f", 0.0423, 0.2887, 0.6717]], "relaxed_in": "r²SCAN", "starting_structure": "a calculated one from the Alexandria database"}, "ground_state": {"method": "r²SCAN", "program": "dft", "energy_above_hull_meV_per_atom": 72, "magnetic_order": "none"}, "notes_on_the_results": {"notes": ["On their own k-mesh, these sums have 0.067 states per eV and atom at the Fermi level.", "The remaining notes are on the crystal's structure and ground state.", "The ground state's Fermi level lies about 1.0 eV above a gap of about 5.2 eV, with 1 electron between them for every 29 atoms.", "In our runs, under 1% of the halogen-rich crystals that began from a measured structure were metals without moments. So the real crystal may distort, split its valences or take moments, and have a gap, though HSE06 seldom opened one in such a metal's own structure."]}, "run_times": {"this_property": ["r²SCAN single point with band energies, 3 runs (29 atoms, 5×5×5 k-mesh): from 15 s (bands at 18 k-points) to 65 s (bands at 320 k-points) on 16 vCPUs (AMD EPYC), summing to 1.7 min.", "BoltzTraP2, band interpolation and Boltzmann transport, 2 runs (29 atoms, 2 bands): 3 s (18 irreducible k-points) and 3 s (35 irreducible k-points) on 4 vCPUs (AMD EPYC).", "Together these used 27 vCPU-minutes."]}}